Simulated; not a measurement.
{"formula": "RbLuO2", "space_group": "R-3m", "property": "point defect", "of": {"defect": "Ba on Rb's site"}, "method": {"name": "r²SCAN supercell at one k-point, searched from several starting structures in PBEsol, corrected for its size, and set against HSE06's band edges", "program": "VASP 6.6.1, with our DFT code for the band edges and the permittivity, and pydefect 0.10.1 for the correction"}, "notes": ["Charges from +1 to −3 were calculated, in a supercell of 48 atoms whose images lie 9.6 Å apart. There, at one mean-value k-point, away from Γ, VASP relaxed 18 defect structures with PBEsol, and then, with r²SCAN, the best at each charge that the defect held. A relaxation stops, often at its first step in the second functional, once it is predicted to gain under 4 meV more in the first or 8 meV in the second, and that gain is counted. One that runs out of steps may have up to 50 meV left. The size correction (after Kumagai and Oba) uses a static permittivity of 9.8 to 16.7 by axis.", "The remaining notes are on the crystal's structure and ground state.", "The gap in r²SCAN is typically 20 to 30% too narrow, by our tests."], "caution": "Some of these results are doubtful; see the notes after them.", "structure": {"cell": {"a": 3.4, "c": 19.464}, "sites": [["Rb", "3a", 0, 0, 0], ["Lu", "3b", 0, 0, 0.5], ["O", "6c", 0, 0, 0.2246]], "relaxed_in": "r²SCAN", "starting_structure": "a measured one from the Crystallography Open Database"}, "values": {"host_band_gap_eV": 5.02, "stable_charges": [1, 0], "further_charges_may_be_stable": true, "transition_levels": [{"charges": "+1/0", "above_valence_band_eV": null, "below_conduction_band_eV": null}], "formation_energy_with_fermi_level_at_valence_band_top_eV": {"+1": -2.46, "0": null}, "formation_energy_with_fermi_level_in_mid_gap_eV": 0.05, "growth_for_these_energies": {"favours_the_defect": "most", "chemical_potentials_from_elements_at_0_K_eV": {"Ba": -1.46, "Rb": 0.0}, "in_equilibrium_with": ["elemental Rb", "solid BaLu₂O₄ from the Materials Project"]}, "unpaired_electrons": {"+1": 0, "0": 1}}, "ground_state": {"method": "r²SCAN", "program": "our DFT code", "energy_above_hull_meV_per_atom": 0, "magnetic_order": "none"}, "notes_on_the_results": {"notes": ["Aligned by the mean electrostatic potential, HSE06's valence-band top lies 0.94 eV below r²SCAN's, and its conduction-band bottom 0.29 eV above r²SCAN's, whose gap is 3.78 eV with the supercell's settings. Unless it is said below, a deep level stays put while those edges move, so its depth changes by that edge's shift.", "It isn't known whether the defect can turn negative.", "At a charge of +1, it has 6 O at 2.77 Å and 6 Rb at 3.46 to 3.49 Å, where Rb had 6 O at 2.89 Å and 6 Rb at 3.40 Å. At a charge of 0 the defect has the localised electron. 38% of its orbital is on one Ba, with 12% in all on two Rb nearby. The Ba's 6 bonds to O, of 2.77 Å, lengthen by between 0.06 and 0.11 Å.", "The following capture's numbers are only for information, and aren't settled, since the energy of one of its two charges isn't. At a charge of 0 the defect can capture a hole from the valence-band top, which frees 4.20 eV. The atoms then move, by 2.0 amu^½ Å in mass-weighted distance, and give 0.79 eV to phonons, so the emission peaks at 3.41 eV. Of that relaxation, 0.45 eV is the correction for the cell's size, mostly for the ions' polarisation beyond it. The motion and its forces are only those within the cell. By the forces that set off that motion, the phonons' mean energy is 46 meV, and so the Huang–Rhys factor is 17. That makes the band 0.45 eV wide at half its height in the cold, and 0.53 eV at 300 K. The two states' parabolas cross 3.7 eV up, which is the classical barrier to capture without light. Any error in HSE06's gap passes into these energies.", "At a charge of −1 the extra electrons spread widely from each of the search's usual starting structures that settled in PBEsol, whose conduction band lies too low. So four distorted starting structures were relaxed again at a k-point where that band lies 0.33 eV higher. The lowest structure that kept those electrons localised gave no such state back at the usual k-point, with its atoms held. A DX centre isn't ruled out.", "At a charge of 0 the electron is loosely trapped. In our tests such ones came out up to 1.1 eV deeper than in HSE06, so that charge's energy and levels aren't settled.", "These numbers aren't settled, and are only for information. With the Fermi level at the valence-band top, the formation energy came out at 1.74 eV at a charge of 0. A localised carrier's energy is from an orbital of the distorted cell without it, and moves with its band edge from r²SCAN to HSE06. Counted from the valence-band top, the runs put the level (+1/0) at 4.20 eV.", "O₂ is taken as no richer than at 1000 K and 1 bar, and all else is at 0 K. With the Fermi level less than 2.46 eV above the valence-band top its energy is below zero, so it would form until it had pushed the Fermi level back.", "Only the nearest neighbours are listed, so longer bonds may be left out. HSE06 often makes so wide a gap too narrow, by a few tenths of an eV or, in the widest, by over 2 eV, so levels may lie further from one edge or both than is given, and one just inside the true gap may be missed. The edges' error also passes into the formation energies of charged states, and of those with a shallow or localised carrier.", "Another form of this crystal is 2 meV per atom lower, so this one may be unstable to a distortion that this supercell can't hold."], "on_the_method": {"known_error": "Twenty donors' levels were 0.15 eV from measured ones on average, but the seven deeper than 0.1 eV were 0.4 off and the worst 1.4; formation energies were 0.5 eV off for Schottky and Frenkel pairs, nearly all in halides, and a like calculation of neutral oxygen vacancies was 0.8 eV off."}}, "run_times": {"this_property": ["Our DFT code, r²SCAN single point (4 atoms, 196 k-points): 6 s on 4 vCPUs (Intel Xeon).", "Our DFT code, HSE06 single point with band energies (4 atoms, 100 k-points, bands at 1 k-point): 11 s on 16 vCPUs (Intel Xeon).", "Our DFT code, r²SCAN single point with band energies (4 atoms, 432 k-points, bands at 4 k-points): 5 s on 4 vCPUs (Intel Xeon).", "Our DFT code, r²SCAN DFPT Γ-point phonons, permittivity and Born charges with their ground state (4 atoms, 196 k-points, further k-points of its own for the field's response): 21 s on 4 vCPUs (AMD EPYC).", "pydefect, finite-size charge corrections, 27 runs: 2 to 3 s each on 4 vCPUs, summing to 58 s.", "Its runs, timed or not, include those on the perfect crystal, and any on an element, but not those behind its hull of competing phases."]}}